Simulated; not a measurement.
{"formula": "BaAgTe2Se4", "space_group": "I-42m", "property": "relaxed structure and formation energy", "method": {"name": "r²SCAN+rVV10", "program": "dft"}, "notes": ["A learned potential took the relaxation's first steps, and DFT finished it. No distortion of lower symmetry was looked for, except any that an order of spins or orbitals brings, so the crystal may be unstable against one.", "The values with spin–orbit coupling rest on a further run, with no atom moved. All the others leave it out.", "The hull is built from a list of measured and predicted phases of these elements, in the same method. Most of those were relaxed by a learned potential and then loosely by DFT, which in a few left the potential's cell as it was.", "In our tests the cohesive energies of 22 transition metals missed by 0.4 eV per atom on average, and a compound carries its elements' errors in proportion.", "The states at the Fermi level are averaged over about 0.1 eV.", "The formation energy is relative to fcc Ag, bcc Ba, trigonal Te and trigonal Se.", "Our list of phases has no other structure of this formula, so none was compared."], "structure": {"cell": {"a": 7.525, "c": 7.996}, "sites": [["Ag", "2a", 0, 0, 0], ["Ba", "2b", 0, 0, 0.5], ["Te", "4d", 0, 0.5, 0.25], ["Se", "8i", 0.2117, 0.2117, 0.1723]], "relaxed_in": "r²SCAN+rVV10", "before_relaxation": {"source": "a calculated one from the Alexandria database", "space_group": "I-42m", "cell": {"a": 7.53, "c": 8.56}, "sites": [["Ag", "2a", 0, 0, 0], ["Ba", "2b", 0, 0, 0.5], ["Te", "4d", 0, 0.5, 0.25], ["Se", "8i", 0.2129, 0.2129, 0.1643]]}}, "values": {"formation_energy_eV_per_atom": -0.619, "energy_above_hull_meV_per_atom": 53, "cohesive_energy_eV_per_atom": 3.27, "band_gap_eV": 0.0, "states_at_fermi_level_per_eV_per_atom": 0.41, "unenhanced_sommerfeld_coefficient_mJ_per_K2_per_mol_of_atoms": 0.96, "density_g_per_cm3": 5.99, "volume_Å3_per_atom": 28.3, "magnetic_order": "none", "formation_energy_with_spin_orbit_eV_per_atom": -0.62, "band_gap_with_spin_orbit_eV": 0.0, "states_at_fermi_level_with_spin_orbit_per_eV_per_atom": 0.38, "dimensions_of_bonding": 3, "is_polar": false, "nearest_neighbours_Å": {"Ag–Se": 2.64, "Te–Se": 2.76, "Ba–Se": 3.36}, "neighbours": {"Ag": "4 Se at 2.64 Å [AgSe₄ tetrahedron, angles 106 to 117°]", "Ba": "8 Se (4 at 3.36 and 4 at 3.46 Å) [BaSe₈ triangular dodecahedron]", "Te": "4 Se at 2.76 Å", "Se": "1 Ag at 2.64 Å, 2 Te at 2.76 Å and 2 Ba at 3.36 and 3.46 Å"}, "shortest_distances_of_other_pairs_Å": {"Ag–Ba": 4.0}, "lowest_mixture_of_other_formulas": [{"formula": "BaTeSe3", "space_group": "Pnma", "share_of_atoms": 0.625, "formation_energy_eV_per_atom": -1.033, "structure_is_by_analogy": true}, {"formula": "Ag2Se", "space_group": "P2_12_12_1", "share_of_atoms": 0.188, "formation_energy_eV_per_atom": -0.125, "structure_is_from": "the Materials Project"}, {"formula": "Te2Se", "space_group": "C2", "share_of_atoms": 0.188, "formation_energy_eV_per_atom": -0.019, "structure_is_from": "our own calculations"}], "energy_above_that_mixture_meV_per_atom": 53}, "notes_on_the_results": {"notes": ["Through its 4 Se, Ag shares edges with 2 Ba, and corners with 4 Ba and 8 Te. Through its 8 Se, Ba shares edges with 2 Ag and 8 Te, and corners with 4 Ag and 8 Ba. Through its 4 Se, Te shares edges with 4 Ba, and corners with 4 Ag and 4 Te (Te–Se–Te 149°).", "No lower state came from starting with parallel spins."], "on_the_method": {"known_error": "On compounds with a large volume per atom in our tests, it missed measured formation enthalpies by 0.06 eV per atom and volumes by 1.7% on average. Its competing phases and elements may have used any of our builds. Put on one zero, their energies agreed within 0.13 meV per atom in nine of ten, but about one magnetic run in fifty ended in another state."}}, "run_times": {"relaxation_and_ground_state": ["The learned potential PET-MAD, first guess at the structure, which DFT may not use (8 atoms): 16 s on 4 vCPUs (AMD EPYC).", "r²SCAN+rVV10 single point, 5 runs (8 atoms): from 18 s (192 k-points, light settings) to 35 s (192 k-points, spin-polarised, light settings) on 4 vCPUs (Intel Xeon), summing to 2.2 min.", "r²SCAN+rVV10 relaxation, 2 runs (8 atoms): 10 s (192 k-points, 7 steps) and 17 s (384 k-points, 8 steps) on 16 vCPUs (AMD EPYC).", "r²SCAN+rVV10 single point with band energies (8 atoms, 192 k-points, bands at 106 k-points): 10 s on 16 vCPUs (AMD EPYC).", "r²SCAN+rVV10 single point with density of states (8 atoms, 5×5×5 k-mesh, 10×10×10 k-mesh for the density of states): 9 s on 16 vCPUs (AMD EPYC).", "r²SCAN+rVV10+SOC single point with density of states (8 atoms, 5×5×5 k-mesh, 10×10×10 k-mesh for the density of states): 19 s on 16 vCPUs (AMD EPYC).", "Together these used 27 vCPU-minutes."]}}